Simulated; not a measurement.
{"formula": "LiCu3TiS4", "space_group": "P-43m", "property": "the gap and the moments in a hybrid functional", "method": {"name": "a hybrid functional, starting from the crystal as relaxed in r²SCAN", "program": "dft", "settings": {"hybrid": "PBE0"}, "run_in": "PBE0", "as_run": ["The DFT code calculated the crystal as relaxed in r²SCAN, with no atom moved, in PBE0, which has 25% exact exchange at every range, with the rest of exchange and correlation from PBE."], "in_general": "Bands and any moments are made self-consistent in the hybrid from the ground state's magnetic order, with atoms held and without spin–orbit coupling. The less a crystal screens, the more exact exchange it needs. In our tests against 125 nonmagnetic solids' measured gaps, HSE06 was mostly nearer where PBE0 gave under 5 eV, which averaged 0.5 too wide. PBE0 was nearer above. Beyond 6.5 eV both fell short. The DFT code gives the levels and the moments, and our own scripts find the band edges among them."}, "notes": ["The DFT code calculated the crystal as relaxed in r²SCAN, with no atom moved, in PBE0, which has 25% exact exchange at every range, with the rest of exchange and correlation from PBE."], "values": {"band_gap_by_PBE0_in_eV": 3.3}, "structure": {"cell": {"a": 5.475}, "sites": [["Li", "1a", 0, 0, 0], ["Cu", "3c", 0, 0.5, 0.5], ["Ti", "1b", 0.5, 0.5, 0.5], ["S", "4e", 0.2603, 0.2603, 0.2603]], "relaxed_in": "r²SCAN", "starting_structure": "a calculated one, made by putting other elements into a structure from the Materials Project or the Crystallography Open Database and relaxing it with the learned potential PET-OMat"}, "notes_on_the_results": {"notes": ["Band gap (PBE0): 3.30 eV, indirect, from R to X. The least direct gap is 3.76 eV, at a point near k = (0.5, 0.5, 0.29). r²SCAN's own gap is 1.72 eV, and its least direct gap is 2.12 eV. Here k is in the reciprocal axes of the conventional cell."]}, "run_times": {"this_calculation": ["PBE0 single point with band energies (9 atoms, 54 k-points, bands at 5 k-points): 11 s on 16 vCPUs (AMD EPYC)."]}}